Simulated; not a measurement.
{"title": "On LaCl₃(10-10), one La atom takes 1 OH in exchange for the surface's halide", "sort": "ligand exchange", "process": "A model of a step in thermal atomic layer etching. Materials and reagents are varied systematically, so this pair needn't be a known or workable etch.", "surface": "LaCl₃(10-10). The reacting atom is one of the top La atoms, chosen for its low coordination. It starts with 8 Cl as neighbours, of which no Cl is terminal.", "notation": "Each energy is that of its equation's right side less the left, so it's negative where energy is released. What isn't in square brackets is a gas.", "series": [{"series": "On chlorides, heavier halides and chlorinated surfaces, a metal atom takes 1 OH in exchange for the surface's halide", "what_changes": "the surface", "here": "LaCl₃(10-10)"}, {"series": "On LaCl₃(10-10), one La atom takes 1 of an anionic ligand in exchange for the surface's halide", "what_changes": "the ligand", "here": "OH"}, {"series": "On LaCl₃(10-10), one La atom takes one OH after another", "what_changes": "their number", "here": 1}], "method": {"slab": "The slab was cut from the crystal, at r²SCAN+rVV10's lattice, as a stoichiometric and nonpolar one whose ending the learned potential PET-MAD chose. Both its sides were relaxed in r²SCAN+rVV10 before its lowest atoms were held. For this record DFT relaxed all but the 24 held atoms of the slab's 96 (La₂₄Cl₇₂), in a periodic cell of 14.92 by 15.09 Å at 60° (1.96 nm²) that is 32.5 Å high.", "dft": "Plane-wave PAW DFT in our DFT code, with a cutoff of 570 eV (around which the plane waves fade out), the Γ point alone, Gaussian smearing of 0.02 eV and a dipole correction. Each gas is one molecule in a box, at the same cutoff. Structures were converged on r²SCAN+rVV10's own forces, to 0.03 eV/Å unless a doubt says otherwise, by our optimiser, in which a learned potential only chooses the next point. Each energy is then a single point with a search for lower electronic states, magnetic ones included. The values in HSE06-D3(BJ), rev-vdW-DF2, RPBE and ωB97M-V are such single points on r²SCAN+rVV10's structures, and not those methods' own minima or saddles. RPBE has no dispersion term, so can put a state that dispersion binds, as it does a large adsorbed molecule, far too high.", "search": "Each changed surface was searched with the potential PET-MAD-S 1.6, learned from r²SCAN without spin, with D3(BJ) added, in 144 to 480 relaxations from random starts, short hot dynamics, ligands placed anew and hops of anions. Only forms in which every ligand is whole and bonded to the reacting atom, and no other metal atom has moved by over 1.6 Å, were counted. Those counts include a deeper search, from new starts and with more moves of anions, for the surface without its La atom and 3 Cl. The vacancy was also searched without the limit on moves, which gained 0.1 eV at most. Molecules' shapes and spins were searched with the learned potential OrbMol-v2. DFT relaxed the lowest one or few of each, and its own lowest is given. A lower form may exist.", "crystal": "The bulk crystal is LaCl₃ in the space group P6_3/m, relaxed in r²SCAN+rVV10, with a 4×4×5 mesh of k-points."}, "known_errors": ["This sort missed our check against the temperatures at which chlorosilanes and TiCl₄ begin to etch fluoride powders, which tests only an order. Over 17 cases, the energy of an atom's whole removal from one flat face in r²SCAN+rVV10 put 28 of 38 like pairs (74%) in the measured order, where the mark was 75% and chance gives 50%. Those cases rest on seven slabs, and no other ligand or sort of surface was tested.", "A search with twice the effort and another seed led DFT to a form of one of the changed surfaces over 0.1 eV lower in 11 of 46 repeated cases (by up to 1.33 eV). Those repeats were made without any deeper search. On halides, slabs with 1.5 to 2.1 times the atoms changed 12 cases' energies by 0.076 eV on average (2.1% of their mean size), and by at most 0.22. VASP, on the same structures and where it found the same total moments, changed 26 cases' energies by 0.035 eV on average (1.3% of their mean size), and by at most 0.18. A finer k-mesh changed 24 cases' energies by 0.007 eV on average (0.2% of their mean size), and by at most 0.08.", "With two or more ligands on the atom, one search alone can miss a far lower form. ", "Molecules and crystals passed our check of the changes between like cases, against measured or tabulated enthalpies, which include the vibrations that these energies lack. r²SCAN+rVV10's mean errors, with their shares of the enthalpies' mean size, were 0.17 eV (5%) for 19 sublimations of halides, 0.10 eV (9%) for 13 gaseous dimers and adducts, 0.31 eV (33%) for 9 gas reactions that each exchange two to four F for Cl (half of it from InF₃ alone) and 0.33 eV (35%) for 4 reactions that form gaseous acetylacetonates. In the first two groups its values mostly lie above the enthalpies. On r²SCAN+rVV10's structures the four shares were 4, 8, 50 and 52% in HSE06-D3(BJ); 11, 10, 39 and 46% in rev-vdW-DF2; 43, 42, 41 and 53% in RPBE; 4, 5, 35 and 24% in ωB97M-V.", "Energies are electronic ones, extrapolated to no smearing, with no zero-point, thermal or entropy terms and no spin–orbit coupling. They hold for this slab and coverage, and the slab's size wasn't varied for this case.", "These are differences between minima. No barrier was calculated, nor any decomposition of the ligands, and each gas is the one written molecule, though some would condense or form larger ones."], "values": [{"quantity": "energy to take up the last ligand from its acid", "definition": "[the starting surface] + H₂O → [the surface with 1 OH on its La atom and 1 Cl fewer] + HCl", "eV": {"r²SCAN+rVV10": 0.35, "HSE06-D3(BJ)": 0.49, "rev-vdW-DF2": 0.33, "RPBE": 0.23, "ωB97M-V": 0.37}, "agreement": "The 4 methods with dispersion agree on the sign, and span 0.16 eV, or 46% of r²SCAN+rVV10's value. RPBE, without dispersion, has the same sign as r²SCAN+rVV10."}, {"quantity": "energy for the atom to leave with its ligands", "definition": "[the surface with 1 OH on its La atom and 1 Cl fewer] → [the surface without its La atom and 3 Cl] + LaCl₂(OH)", "eV": {"r²SCAN+rVV10": 5.12, "HSE06-D3(BJ)": 5.18, "rev-vdW-DF2": 4.63, "RPBE": 2.48, "ωB97M-V": 5.55}, "agreement": "The 4 methods with dispersion agree on the sign, and span 0.92 eV, or 18% of r²SCAN+rVV10's value. RPBE, without dispersion, has the same sign as r²SCAN+rVV10."}, {"quantity": "energy for the atom to leave as its plain halide", "definition": "[the starting surface] → [the surface without its La atom and 3 Cl] + LaCl₃", "eV": {"r²SCAN+rVV10": 4.93, "HSE06-D3(BJ)": 5.1, "rev-vdW-DF2": 4.51, "RPBE": 2.21, "ωB97M-V": 5.44}, "agreement": "The 4 methods with dispersion agree on the sign, and span 0.93 eV, or 19% of r²SCAN+rVV10's value. RPBE, without dispersion, has the same sign as r²SCAN+rVV10."}, {"quantity": "energy of the whole removal from this site", "definition": "[the starting surface] + H₂O → [the surface without its La atom and 3 Cl] + LaCl₂(OH) + HCl", "eV": {"r²SCAN+rVV10": 5.47, "HSE06-D3(BJ)": 5.67, "rev-vdW-DF2": 4.97, "RPBE": 2.71, "ωB97M-V": 5.93}, "agreement": "The 4 methods with dispersion agree on the sign, and span 0.96 eV, or 18% of r²SCAN+rVV10's value. RPBE, without dispersion, has the same sign as r²SCAN+rVV10."}, {"quantity": "energy of the whole removal from the bulk crystal", "definition": "[one La atom's share of the bulk crystal] + H₂O → LaCl₂(OH) + HCl", "eV": {"r²SCAN+rVV10": 4.03, "HSE06-D3(BJ)": 4.22, "rev-vdW-DF2": 3.64, "RPBE": 2.0, "ωB97M-V": 4.28}, "agreement": "The 4 methods with dispersion agree on the sign, and span 0.64 eV, or 16% of r²SCAN+rVV10's value. RPBE, without dispersion, has the same sign as r²SCAN+rVV10."}], "states": {"about": "All of these are r²SCAN+rVV10's, unless a key names another method. An atom's number is its place in the cell, and a bonded neighbour is any atom within about 1.3 times the sum of the covalent radii. A slab's gap and edges are those of the whole thin slab at its k-points, surface states and underside included, so they aren't the material's own. Where a molecule has no bound empty level, its LUMO is a state of its box. The dipole is the whole cell's, and is positive where its positive end is on top. Numbers differ from state to state. Positions are those of the reacting atom, its ligands and their bonded neighbours, or of the atoms around a vacancy, with the vacuum along +z.", "each": [{"state": "the starting surface", "formula": "La₂₄Cl₇₂", "bonded_neighbours_Å": {"La22": "8 Cl at 2.87 to 3.00"}, "bonds_that_tie_it_to_the_surface_Å": {"La22": [2.87, 2.87, 2.89, 2.93, 2.95, 2.95, 3.0, 3.0]}, "bader_charges_e": {"La22": 2.14}, "gap_eV": {"r²SCAN+rVV10": 4.34, "HSE06-D3(BJ)": 5.71}, "band_edges_from_the_vacuum_eV": {"r²SCAN+rVV10": {"highest_filled": -8.01, "lowest_empty": -3.68}, "HSE06-D3(BJ)": {"highest_filled": -8.57, "lowest_empty": -2.87}}, "dipole_e_Å": -0.01, "positions_Å": "La22 11.19 1.09 16.20; Cl56 10.42 -1.09 14.37; Cl57 13.23 -1.09 16.48; Cl65 12.98 1.09 13.88; Cl75 10.42 3.28 14.37; Cl76 13.23 3.28 16.48; Cl77 8.31 1.09 15.90; Cl85 10.32 -1.09 17.85; Cl89 10.31 3.28 17.85"}, {"state": "the surface with 1 OH on its La atom and 1 Cl fewer", "formula": "La₂₄HOCl₇₁", "other_starts_relaxed_by_dft_lie_higher_by_eV": [0.1, 0.12, 0.27], "bonded_neighbours_Å": {"La22": "O96 2.57, Cl88 2.83, Cl84 2.83, Cl56 2.91, Cl75 2.91, Cl65 2.94, Cl57 3.10, Cl76 3.10"}, "bonds_that_tie_it_to_the_surface_Å": {"La22": [2.83, 2.83, 2.91, 2.91, 2.94, 3.1, 3.1]}, "ligands'_bonds_to_metal_atoms_Å": ["OH: O96–La13 2.61, O96–La21 2.61, O96–La22 2.57"], "rise_from_its_starting_place_Å": -0.21, "bader_charges_e": {"La22": 2.16, "O96": -1.3, "sum over the ligands": -0.72}, "gap_eV": {"r²SCAN+rVV10": 4.28, "HSE06-D3(BJ)": 5.69}, "band_edges_from_the_vacuum_eV": {"r²SCAN+rVV10": {"highest_filled": -7.9, "lowest_empty": -3.62}, "HSE06-D3(BJ)": {"highest_filled": -8.45, "lowest_empty": -2.77}}, "dipole_e_Å": 0.13, "positions_Å": "La13 7.56 -0.99 14.10; La21 7.56 3.18 14.10; La22 10.95 1.09 15.99; Cl56 10.45 -1.16 14.23; Cl57 13.12 -1.07 16.46; Cl65 12.98 1.09 13.86; Cl75 10.45 3.35 14.23; Cl76 13.12 3.26 16.46; Cl84 10.07 -1.01 17.68; Cl88 10.07 3.19 17.68; O96 8.45 1.09 15.39; H97 7.99 1.09 16.24"}, {"state": "H₂O", "formula": "H₂O", "bonded_neighbours_Å": {"H1": "O2 0.96"}, "bader_charges_e": {"H1": 0.57, "O2": -1.14}}, {"state": "HCl", "formula": "HCl", "bonded_neighbours_Å": {"H1": "Cl2 1.28"}, "bader_charges_e": {"H1": 0.29, "Cl2": -0.29}}, {"state": "the surface without its La atom and 3 Cl", "formula": "La₂₃Cl₆₉", "other_starts_relaxed_by_dft_lie_higher_by_eV": [0.01, 0.19, 0.56], "bonded_neighbours_Å": {"Cl55": "La13 2.77, La14 2.88", "Cl73": "La21 2.77, La20 2.88", "Cl63": "La17 2.80, La16 2.80", "Cl85": "La20 2.76, La16 2.98", "Cl81": "La14 2.76, La17 2.98", "La14": "Cl81 2.76, Cl54 2.85, Cl55 2.88, Cl59 2.89, Cl82 2.90, Cl56 2.90, Cl76 2.94", "La20": "Cl85 2.76, Cl61 2.85, Cl73 2.88, Cl84 2.89, Cl68 2.89, Cl70 2.90, Cl69 2.93", "La16": "9 Cl at 2.80 to 3.09"}, "gap_eV": {"r²SCAN+rVV10": 4.16, "HSE06-D3(BJ)": 5.48}, "dipole_e_Å": 0.16, "positions_Å": "La14 18.58 9.74 15.98; La16 22.20 16.32 14.21; La20 18.58 18.67 15.98; Cl55 17.50 12.23 15.02; Cl63 20.38 14.20 14.05; Cl73 17.50 16.18 15.02; Cl81 20.50 11.62 16.61; Cl85 20.50 16.79 16.61"}, {"state": "LaCl₂(OH)", "formula": "LaHOCl₂", "bonded_neighbours_Å": {"La1": "O4 2.09, Cl3 2.61, Cl2 2.61"}, "bader_charges_e": {"La1": 2.12, "Cl2": -0.72, "Cl3": -0.72, "O4": -1.27}, "homo_lumo_gap_eV": {"r²SCAN+rVV10": 5.08, "HSE06-D3(BJ)": 5.57}, "positions_Å": "La1 8.08 7.99 8.48; Cl2 6.21 7.29 6.79; Cl3 9.90 6.22 9.09; O4 8.80 9.93 8.21; H5 9.19 10.78 7.97"}, {"state": "LaCl₃", "formula": "LaCl₃", "bonded_neighbours_Å": {"La1": "Cl3 2.58, Cl4 2.58, Cl2 2.58"}, "bader_charges_e": {"La1": 2.07, "Cl4": -0.69}}]}, "run_times": ["r²SCAN+rVV10 relaxation in our DFT code, with the learned potential PET-MAD choosing the steps, 13 runs (92 to 97 atoms): 38 to 117 s each on 16 vCPUs (AMD EPYC, Intel Xeon).", "r²SCAN+rVV10 single point in our DFT code, with a search for lower electronic states, 13 runs (92 to 97 atoms): 76 to 261 s each on 16 vCPUs (AMD EPYC, Intel Xeon).", "search for low forms with the learned potential PET-MAD and D3(BJ), 5 runs (92 to 97 atoms): 737 to 2,035 s each on 16 vCPUs (AMD EPYC, Intel Xeon).", "search for low forms with the learned potential PET-MAD and D3(BJ) (96 atoms): 1,406 s on 32 vCPUs (AMD EPYC).", "rev-vdW-DF2 single point in our DFT code, with a search for lower electronic states, 4 runs (92 to 97 atoms): 58 to 209 s each on 16 vCPUs (AMD EPYC, Intel Xeon).", "RPBE single point in our DFT code, with a search for lower electronic states, 4 runs (92 to 97 atoms): 40 to 147 s each on 16 vCPUs (AMD EPYC, Intel Xeon).", "HSE06-D3(BJ) single point in our DFT code, with a search for lower electronic states, 3 runs (92 to 96 atoms): 18 to 22 s each on one H200.", "ωB97M-V single point in our DFT code, with a search for lower electronic states, 2 runs (96 to 97 atoms): 46 to 63 s each on one H100.", "HSE06-D3(BJ) single point in our DFT code, with a search for lower electronic states (97 atoms): 20 s on one H100.", "search for a molecule's low forms with the learned potential OrbMol-v2, 4 runs (2 to 5 atoms): 8 to 15 s each on 8 vCPUs (AMD EPYC, Intel Xeon).", "r²SCAN+rVV10 relaxation of a molecule in our DFT code, with the learned potential OrbMol-v2 choosing the steps, 4 runs (2 to 5 atoms): 13 to 33 s each on 16 vCPUs (AMD EPYC, Intel Xeon).", "r²SCAN+rVV10 single point of a molecule in our DFT code, with a search for lower electronic states, 4 runs (2 to 5 atoms): 32 to 38 s each on 8 vCPUs (AMD EPYC).", "rev-vdW-DF2 single point of a molecule in our DFT code, with a search for lower electronic states, 4 runs (2 to 5 atoms): 18 to 33 s each on 8 vCPUs (AMD EPYC).", "RPBE single point of a molecule in our DFT code, with a search for lower electronic states, 4 runs (2 to 5 atoms): 9 to 21 s each on 8 vCPUs (AMD EPYC).", "HSE06-D3(BJ) single point of a molecule in our DFT code, with a search for lower electronic states, 4 runs (2 to 5 atoms): 17 to 46 s each on 8 vCPUs (AMD EPYC).", "ωB97M-V single point of a molecule in our DFT code, with a search for lower electronic states, 3 runs (2 to 4 atoms): 60 to 78 s each on 8 vCPUs (AMD EPYC).", "ωB97M-V single point in our DFT code, with a search for lower electronic states, 2 runs (92 atoms): 45 to 48 s each on one H200.", "a run of our DFT code that needed more memory (5 atoms): 65 s on 8 vCPUs (AMD EPYC).", "ωB97M-V single point of a molecule in our DFT code, with a search for lower electronic states (5 atoms): 17 s on one H100.", "r²SCAN+rVV10 single point of the bulk crystal in our DFT code, with a search for lower electronic states (8 atoms): 7 s on 16 vCPUs (AMD EPYC).", "rev-vdW-DF2 single point of the bulk crystal in our DFT code, with a search for lower electronic states (8 atoms): 5 s on 16 vCPUs (AMD EPYC).", "RPBE single point of the bulk crystal in our DFT code, with a search for lower electronic states (8 atoms): 5 s on 16 vCPUs (AMD EPYC).", "HSE06-D3(BJ) single point of the bulk crystal in our DFT code, with a search for lower electronic states (8 atoms): 97 s on 16 vCPUs (AMD EPYC).", "ωB97M-V single point of the bulk crystal in our DFT code, with a search for lower electronic states (8 atoms): 18 s on one H200."]}